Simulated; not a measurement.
{"material": "P6₃/mmc Ti₃Al(0001) on P6₃/mmc Hf₃Al₃C₅(0001)", "family": "joints between two conductors", "design": {"substrate": "Hf3Al3C5", "film": "Ti3Al", "fit": 1}, "method": "One abrupt interface between two stoichiometric slabs in vacuum, at 0 K, with the film strained to the substrate. Indices are on the axes of each space group's standard setting. Each crystal was relaxed beforehand in r²SCAN+rVV10 in VASP. The learned potential PET-MAD ranked its faces and endings, and with D3 chose the arrangement, and but for magnetic metals and some other magnets set the film's thinning and inner displacements and each slab's far face, which DFT holds as they are. r²SCAN+rVV10 in our DFT code (PAW, 480 eV, dipole correction) relaxed up to 6 Å on each side of the interface, and the same atoms of each slab alone, for up to three pairs of endings. The values are those of the pair with the highest work of separation less the cost of its two cuts, which is the potential's less what the bare slabs gain in DFT.", "check_against_measurements": {"summary": "The works were compared with published values for 30 pairs. The 6 pairs of solid elements, whose values rest on estimated surface energies, were 0.27 J/m² off (root mean square), but the 24 of a metal on a carbide, nitride or boride, mostly measured as liquid drops and then raised by 28% (the median by which the solid metals' calculated surface energies exceed their liquids' measured surface tensions), were 1.3 J/m² too high on average, and their differences hardly beat predicting none (1.15 against 1.26 J/m²). The work functions of 41 faces, nearly all of elements, were 0.31 eV off, and 0.11 eV too low on average. Works between other compounds, and the distance, are unchecked. About a fifth of the library was added after this comparison: most of its magnets, ordered alloys and semimetals, every crystal of over 24 atoms, and those with Pr, Nd or a noble gas.", "properties": {"work of separation": {"bar": "missed, with an error in a change of 1.18 J/m², against a bar of 0.45 and 1.44 for predicting no change", "least_change_taken_as_resolved": "1.45 J/m²"}, "contact potential": {"bar": "missed, with an error in a change of 0.41 eV, against a bar of 0.30 and 0.82 for predicting no change", "least_change_taken_as_resolved": "0.45 eV"}}}, "warnings": ["Nothing tests how far the two crystals would react in time, or whether this interface could be grown. Other faces, endings or oxygen contents can give very different values."], "caution": "Some of these results are doubtful; see the notes after them.", "substrate": {"formula": "Hf3Al3C5", "space_group": "P6_3/mmc", "lattice_lengths_A": [3.312, 3.312, 27.327], "face": "(0001)", "cells_in_the_ending": 1, "outer_planes_before_relaxing": "Al, C at 0.7 Å, Hf at 2.2 Å", "on_the_relaxed_bare_face": "each element's outermost atom lies at a depth of 0.0 Å for Al, 0.6 Å for C and 2.2 Å for Hf", "bare_work_function_eV": 3.27}, "film": {"formula": "Ti3Al", "space_group": "P6_3/mmc", "lattice_lengths_A": [5.74, 5.74, 4.624], "face": "(0001)", "cells_in_the_ending": 1, "outer_planes_before_relaxing": "Ti₃Al, Ti₃Al at 2.3 Å", "on_the_relaxed_bare_face": "each element's outermost atom lies at a depth of 0.0 Å for Al and 0.1 Å for Ti", "note": "The lattice lengths are the unstrained crystal's, and the bare levels the strained film's.", "bare_work_function_eV": 4.36}, "fit": "1 cell of Ti₃Al(0001) on 3 of Hf₃Al₃C₅(0001), with [2-1-10] along [1-100], in 28.5 Å² and 53 atoms; the film is strained by −0.1% and −0.1% in the plane and +0.1% along its normal", "values": {"work_of_separation_J_per_m2": 3.41, "shortest_distance_across_A": 2.58, "contact_potential_eV": 1.09}, "standard_errors": {}, "definitions": {"work_of_separation_J_per_m2": "The energy to part the interface into two relaxed slabs, with the film still strained.", "shortest_distance_across_A": "The shortest distance between an atom of the substrate and one of the film.", "contact_potential_eV": "The film's work function less the substrate's, on the bare faces that join."}, "search": ["the learned potential PET-MAD, with D3's dispersion, relaxed 32 placings of 2 pairs of endings, and has a work of separation of 3.47 J/m² for this one", "Hf₃Al₃C₅ ends, before relaxing and in one cell of its face, in Al, C at 0.7 Å, Hf at 2.2 Å", "Ti₃Al ends, before relaxing and in one cell of its face, in Ti₃Al, Ti₃Al at 2.3 Å"], "other_endings": ["in the same DFT with Hf₃Al₃C₅ ending in AlC, Al at 2.0 Å, C at 2.7 Å, which ranks 0.78 J/m² behind: contact potential +0.05 eV and work of separation 2.68 J/m², with a bare work function of 4.30 eV for Hf₃Al₃C₅ and Ti–C nearest across (its joined cell's furthest atom, of Al, moved 0.45 Å)"], "bonding": "shortest distance across 2.58 Å (Al–Al, the film's atom first); contacts within 1.17 times their covalent radii and 0.7 Å of both atoms' shortest: Al–Al 3.5 per nm² at 2.58 Å, Ti–Al 21.0 per nm² at 2.90–2.94 Å", "structure": {"cell_A": [[0.0, 5.737, 0.0], [-4.968, -2.868, 0.0], [0.0, 0.0, 38.4]], "symbols": "Al C Al C Hf C Hf C Hf C Al Al C Al C Hf C Hf C Hf C Al Al C Al C Hf C Hf C Hf C Al Ti Ti Ti Al Ti Ti Ti Al Ti Ti Ti Al Ti Ti Ti Al Ti Ti Ti Al", "substrate_atoms": 33, "positions_from_the_learned_potential_A": [[-3.32, -0.0, 7.35], [-1.66, 0.95, 7.57], [-1.65, 0.96, 9.53], [-3.31, 0.0, 10.44], [-3.31, 1.91, 11.83], [-1.66, 0.96, 13.12], [-3.31, -0.0, 14.46], [-3.31, 1.91, 15.81], [-1.66, 0.96, 17.09], [-3.31, -0.0, 18.52], [-3.31, 1.92, 19.35], [-0.0, 5.73, 7.35], [-3.31, 3.82, 7.57], [-3.31, -1.91, 9.53], [-4.97, -2.87, 10.44], [-0.0, 1.91, 11.83], [-3.31, -1.91, 13.12], [-0.0, 5.74, 14.46], [-0.0, 1.91, 15.81], [-3.32, 3.82, 17.09], [-0.0, -0.0, 18.51], [-4.97, -0.96, 19.35], [-1.66, 2.87, 7.35], [-0.0, 3.82, 7.57], [-4.97, 0.96, 9.53], [-1.66, 2.87, 10.44], [-1.66, 4.78, 11.83], [0.0, 3.82, 13.12], [-1.65, 2.87, 14.46], [-1.66, -0.96, 15.81], [-4.96, 0.95, 17.1], [-1.66, 2.87, 18.52], [-1.66, 4.78, 19.35], [-1.56, 1.92, 30.94], [-4.2, 0.39, 30.94], [-4.19, -2.3, 30.95], [-1.66, -0.95, 31.05], [-0.02, 4.79, 28.72], [-2.47, 3.37, 28.72], [-2.47, 0.46, 28.72], [-4.97, -0.95, 28.66], [-1.62, 1.92, 26.37], [-4.15, 0.45, 26.37], [-4.16, -2.35, 26.37], [-1.66, -0.95, 26.37], [-0.01, 4.78, 24.07], [-2.48, 3.36, 24.07], [-2.47, 0.48, 24.07], [-4.97, -0.95, 24.05], [-1.63, 1.98, 21.73], [-4.1, 0.43, 21.73], [-4.2, -2.4, 21.74], [-1.65, -0.95, 21.95]], "relaxed_positions_A": [[-3.32, -0.0, 7.35], [-1.66, 0.95, 7.57], [-1.65, 0.96, 9.53], [-3.31, 0.0, 10.44], [-3.31, 1.91, 11.83], [-1.66, 0.96, 13.12], [-3.31, -0.0, 14.46], [-3.31, 1.91, 15.82], [-1.66, 0.96, 17.09], [-3.32, 0.0, 18.53], [-3.31, 1.91, 19.37], [-0.0, 5.73, 7.35], [-3.31, 3.82, 7.57], [-3.31, -1.91, 9.53], [-4.97, -2.87, 10.44], [-0.0, 1.91, 11.83], [-3.31, -1.91, 13.12], [-0.0, 5.74, 14.46], [0.0, 1.91, 15.82], [-3.32, 3.82, 17.09], [0.01, 0.0, 18.53], [-4.97, -0.95, 19.37], [-1.66, 2.87, 7.35], [-0.0, 3.82, 7.57], [-4.97, 0.96, 9.53], [-1.66, 2.87, 10.44], [-1.66, 4.78, 11.83], [0.0, 3.82, 13.12], [-1.66, 2.87, 14.46], [-1.66, -0.96, 15.82], [-4.97, 0.95, 17.09], [-1.65, 2.86, 18.53], [-1.66, 4.78, 19.38], [-1.56, 1.91, 30.96], [-4.19, 0.39, 30.97], [-4.19, -2.3, 30.97], [-1.65, -0.96, 31.07], [-0.01, 4.78, 28.74], [-2.46, 3.37, 28.74], [-2.46, 0.46, 28.74], [-4.96, -0.96, 28.68], [-1.61, 1.91, 26.4], [-4.15, 0.45, 26.4], [-4.15, -2.36, 26.4], [-1.65, -0.96, 26.4], [0.0, 4.77, 24.08], [-2.49, 3.36, 24.08], [-2.46, 0.48, 24.08], [-4.96, -0.96, 24.07], [-1.62, 1.98, 21.78], [-4.08, 0.41, 21.78], [-4.21, -2.4, 21.78], [-1.65, -0.96, 21.96]], "largest_force_eV_per_A": 0.012}, "notes_on_the_results": {"warnings": ["Hf₃Al₃C₅ has few states at its Fermi level, which its faces, strain or doping can therefore move, and it's calculated without spin–orbit coupling."]}, "run_times": ["structure search with the learned potential PET-MAD and D3 (53 atoms): 87 s on 16 vCPUs (AMD EPYC).", "r²SCAN+rVV10 relaxation of a slab in our DFT code, 5 runs (20 to 53 atoms): 52 to 296 s each on 16 vCPUs (Intel Xeon).", "r²SCAN+rVV10 single point of a slab in our DFT code, 5 runs (20 to 53 atoms): 72 to 494 s each on 16 vCPUs (AMD EPYC, Intel Xeon)."]}